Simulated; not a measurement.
{"formula": "Mg2HgCdSe4", "space_group": "I-42m", "property": "phonon spectrum", "method": {"name": "harmonic phonons by finite displacements in r²SCAN+rVV10", "program": "The DFT code for the forces and phonopy 4.13 for the interpolation, with our own scripts for the force constants and sums", "known_error": "In our tests of r²SCAN on insulators without moments, the highest optical frequency at Γ, without any longitudinal shift, was typically 1.3% from the measured one (91 crystals) and the entropy at 298 K 1.2% (62), with nine in ten within about 6 and 4%, but one soft polar mode was 30% too low."}, "notes": ["The force constants are from frozen waves at 4 distinct wavevectors, on a superlattice that is at least 12 Å across.", "The LO–TO splitting is from Born charges and ε∞ found by perturbation theory with r²SCAN.", "The optical frequencies at Γ are without the shift of the longitudinal modes.", "The sums over the modes are given whether or not the crystal survives to each temperature, and leave out anharmonicity and thermal expansion.", "An instability between the calculated wavevectors could be missed, as could a weak one to a uniform strain.", "The Debye temperature is that of a Debye spectrum with the same mean frequency, and can lie far from the usual one, which rests on the sound waves.", "The dispersion's lines are in the reciprocal axes of the conventional cell, and run from Γ up to the wave that doubles the primitive cell. A point with * is interpolated, which is least sure for the lowest branches, and can make a real mode imaginary. At ζ = 0 the longitudinal modes have their shift for that direction.", "Wavevectors q are in the reciprocal axes of the conventional cell.", "The values leave out spin–orbit coupling.", "The remaining notes are on the crystal's structure and ground state.", "The gap in r²SCAN+rVV10 is typically 20 to 30% too narrow, by our tests.", "With spin–orbit coupling a gap in r²SCAN+rVV10 is usually too narrow, so it needn't be nearer the real one than the gap without."], "values": {"has_imaginary_modes": false, "highest_frequency_cm-1": 317, "optical_frequencies_at_gamma_cm-1": [36, 42, 42, 67, 67, 94, 142, 150, 150, 164, 164, 170, 170, 173, 192, 265, 283, 283, 283, 283, 283], "highest_longitudinal_frequency_at_gamma_cm-1": 317, "frequencies_at_zone_boundary_cm-1": {"q = (1/2, 1/2, 0)": [25, 28, 29, 43, 50, 53, 56, 68, 126, 128, 137, 147, 155, 162, 176, 177, 182, 191, 274, 278, 283, 284, 289, 298], "q = (0, 0, 1)": [26, 27, 27, 49, 49, 59, 59, 76, 79, 122, 149, 149, 170, 172, 172, 173, 175, 194, 263, 281, 281, 291, 291, 317], "q = (1/2, 0, 1/2)": [31, 35, 37, 43, 54, 56, 86, 86, 112, 115, 140, 142, 160, 166, 166, 178, 188, 188, 269, 270, 283, 283, 299, 301]}, "dispersion_cm-1": {"(ζ, 0, 0)": {"ζ = 0": [0, 0, 0, 36, 42, 46, 67, 67, 94, 142, 150, 154, 164, 164, 170, 173, 185, 192, 265, 283, 283, 283, 283, 311], "ζ = 1/4*": [21, 27, 36, 36, 53, 55, 66, 70, 94, 139, 143, 149, 162, 165, 168, 176, 188, 190, 264, 277, 283, 285, 288, 308], "ζ = 1/2*": [29, 35, 36, 46, 53, 55, 83, 89, 108, 120, 137, 144, 163, 163, 166, 178, 188, 189, 268, 272, 284, 287, 293, 301], "ζ = 3/4*": [29, 32, 34, 50, 50, 53, 73, 82, 94, 125, 144, 148, 161, 167, 169, 174, 184, 190, 264, 284, 285, 288, 294, 302], "ζ = 1": [26, 27, 27, 49, 49, 59, 59, 76, 79, 122, 149, 149, 170, 172, 172, 173, 175, 194, 263, 281, 281, 291, 291, 317]}, "(ζ, ζ, 0)": {"ζ = 0": [0, 0, 0, 36, 42, 46, 67, 67, 94, 142, 150, 154, 164, 164, 170, 173, 185, 192, 265, 283, 283, 283, 283, 311], "ζ = 1/8*": [15, 21, 32, 35, 44, 54, 65, 69, 94, 141, 144, 153, 163, 164, 170, 174, 187, 191, 264, 280, 283, 285, 285, 309], "ζ = 1/4*": [25, 30, 39, 44, 47, 59, 60, 87, 91, 133, 140, 151, 162, 163, 168, 178, 187, 189, 266, 276, 283, 286, 290, 303], "ζ = 3/8*": [28, 29, 32, 45, 51, 56, 65, 66, 115, 128, 138, 149, 158, 162, 171, 181, 182, 191, 271, 276, 283, 285, 293, 297], "ζ = 1/2": [25, 28, 29, 43, 50, 53, 56, 68, 126, 128, 137, 147, 155, 162, 176, 177, 182, 191, 274, 278, 283, 284, 289, 298]}, "(0, 0, ζ)": {"ζ = 0": [0, 0, 0, 37, 42, 42, 67, 67, 94, 150, 150, 157, 164, 164, 170, 170, 173, 193, 265, 283, 283, 283, 283, 317], "ζ = 1/4*": [12, 12, 24, 37, 43, 43, 65, 65, 92, 150, 150, 151, 165, 166, 171, 171, 175, 193, 265, 283, 283, 284, 284, 317], "ζ = 1/2*": [22, 22, 31, 46, 46, 49, 61, 61, 87, 140, 150, 150, 166, 169, 171, 171, 177, 193, 264, 282, 282, 287, 287, 317], "ζ = 3/4*": [26, 26, 28, 48, 48, 59, 59, 68, 81, 128, 150, 150, 168, 172, 172, 172, 176, 193, 264, 282, 282, 290, 290, 317], "ζ = 1": [26, 27, 27, 49, 49, 59, 59, 76, 79, 122, 149, 149, 170, 172, 172, 173, 175, 194, 263, 281, 281, 291, 291, 317]}}, "density_of_states": {"bin_width_cm-1": 20, "percent_of_modes": [0, 12, 13, 5, 4, 2, 7, 7, 15, 8, 0, 0, 0, 7, 16, 2]}, "mean_frequency_cm-1": 153, "mean_frequency_by_element_cm-1": {"Mg": 248, "Hg": 59, "Cd": 100, "Se": 141}, "debye_temperature_of_the_mean_frequency_K": 293, "widest_gap_cm-1": 69, "branch_groups": [{"branches": 18, "range_cm-1": [0, 194], "kinetic_energy_percent": {"Se": 61, "Cd": 17, "Hg": 17}}, {"branches": 6, "range_cm-1": [263, 317], "kinetic_energy_percent": {"Mg": 81, "Se": 18}}], "zero_point_energy_meV_per_atom": 28.4, "vibrational_free_energy_meV_per_atom": {"50 K": 27, "100 K": 20, "200 K": -4, "298 K": -40, "600 K": -193, "1000 K": -454}, "vibrational_entropy_J_per_K_mol_atoms": {"50 K": 7.6, "100 K": 16.7, "200 K": 30.3, "298 K": 39.4, "600 K": 56.3, "1000 K": 68.9}, "isochoric_heat_capacity_J_per_K_mol_atoms": {"50 K": 9.7, "100 K": 16.7, "200 K": 22.0, "298 K": 23.5, "600 K": 24.6, "1000 K": 24.8}, "isochoric_specific_heat_at_298_K_J_per_g_K": 0.278, "mean_on_site_force_constant_N_per_m": {"Mg": 97, "Hg": 70, "Cd": 91, "Se": 114}, "rms_displacement_along_one_axis_at_298_K_Å": {"Mg": 0.133, "Hg": 0.168, "Cd": 0.145, "Se": 0.126}, "rms_displacement_along_one_axis_at_0_K_Å": {"Mg": 0.062, "Hg": 0.046, "Cd": 0.048, "Se": 0.047}, "rms_displacement_by_axis_at_298_K_Å": {"Mg": {"c": 0.133, "perpendicular to c": 0.133}, "Hg": {"c": 0.172, "perpendicular to c": 0.167}, "Cd": {"c": 0.148, "perpendicular to c": 0.143}, "Se": {"c": 0.125, "perpendicular to c": 0.126}}}, "structure": {"cell": {"a": 6.047, "c": 11.946}, "sites": [["Mg", "4d", 0, 0.5, 0.25], ["Hg", "2a", 0, 0, 0], ["Cd", "2b", 0, 0, 0.5], ["Se", "8i", 0.2481, 0.2481, 0.3686]], "relaxed_in": "r²SCAN+rVV10", "starting_structure": "a calculated one from the Alexandria database"}, "ground_state": {"method": "r²SCAN+rVV10", "program": "dft", "energy_above_hull_meV_per_atom": 26, "magnetic_order": "none"}, "notes_on_the_results": {"notes": ["The zone's boundary is listed only where a wave doubles the cell. The softest mode there has 59% of its kinetic energy on Hg, 22% on Se and 19% on Cd, and moves the atoms mostly perpendicular to c. Hg moves furthest."]}, "run_times": {"this_property": ["r²SCAN+rVV10 single point (8 atoms, 128 k-points): 20 s on 4 vCPUs (AMD EPYC).", "r²SCAN+rVV10 single point, 34 runs: from 9 s (8 atoms, 128 k-points) to 28 s (16 atoms, 64 k-points) on 16 vCPUs, summing to 9.9 min.", "r²SCAN DFPT permittivity and Born charges with their ground state (8 atoms, 75 k-points, 7×7×7 k-mesh for the density and further k-points of its own for the field's response): 2.1 min on 4 vCPUs (Intel Xeon 6975P-C).", "phonopy, phonon spectrum and thermal properties from given force constants (8 atoms): 2 s on 4 vCPUs (AMD EPYC).", "phonopy, phonon density of states from given force constants (8 atoms): 2 s on 4 vCPUs (AMD EPYC).", "phonopy, phonon dispersion from given force constants (8 atoms): 2 s on 4 vCPUs (AMD EPYC).", "Together these used 2.8 vCPU-hours."]}}